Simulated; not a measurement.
{"formula": "NaCmPo2", "space_group": "R-3m", "property": "effective masses", "method": {"name": "r²SCAN+rVV10 without spin–orbit coupling or phonons, as the bare bands' conductivity masses, averaged over each edge's carriers at 300 K", "program": "The DFT code and BoltzTraP2 26.3.1", "known_error": "We have no test on magnets or on f bands, whose masses depend strongly on the functional."}, "notes": ["A carrier's mass is the harmonic mean over directions.", "The distance to the next band is the least at one k-point, among the states within 0.1 eV of the edge.", "The masses are averaged over magnetic domains.", "The moments are held in their order, which a real crystal may have lost at 300 K. Another order, even of nearly the same energy, can halve or double a heavy mass.", "In reality an actinide's 5f bands are much changed by spin–orbit coupling and by correlation, which are left out, so the figures for any edge that is made of them are only a rough guide.", "The remaining notes are on the crystal's structure and ground state.", "Nearly all the compounds of Cm and Po from which the hull is built are copies of like elements' compounds, so a missing competing phase is likelier than usual.", "The ground state's two gaps alone don't show whether spin–orbit coupling has inverted the bands.", "Without spin–orbit coupling, the gap in r²SCAN+rVV10 of a compound of Pb, Bi or Po can be far wider than the real one, as it is in PbTe and Bi₂Te₃.", "With spin–orbit coupling a gap in r²SCAN+rVV10 is usually too narrow, unless the bands are inverted, so it needn't be nearer the real one than the gap without.", "r²SCAN+rVV10 can choose the wrong magnetic order, or give one to a crystal that really has none."], "caution": "Some of these results are doubtful; see the notes after them.", "structure": {"cell": {"a": 4.569, "c": 22.848}, "sites": [["Na", "3a", 0, 0, 0], ["Cm", "3b", 0, 0, 0.5], ["Po", "6c", 0, 0, 0.2474]], "relaxed_in": "r²SCAN+rVV10", "starting_structure": "a guess, made by putting other elements into another crystal's structure, with its cell estimated from like compounds, by learned potentials and a fit to DFT's volumes"}, "values": {"electron_mass_mₑ": 0.59, "electron_masses_by_direction_mₑ": {"in the ab plane": 0.48, "along c": 1.1}, "electron_density_of_states_mass_mₑ": 1.3, "effective_density_of_conduction_states_at_300_K_per_cm3": 3.8e+19, "distance_to_the_next_conduction_band_of_its_spin_eV": 0.01, "hole_mass_mₑ": 0.6, "hole_masses_by_direction_mₑ": {"in the ab plane": 0.44, "along c": 2.1}, "hole_density_of_states_mass_mₑ": 0.94, "effective_density_of_valence_states_at_300_K_per_cm3": 2.3e+19, "distance_to_the_next_valence_band_of_its_spin_eV": 0.01}, "ground_state": {"method": "r²SCAN+rVV10", "program": "dft", "energy_above_hull_meV_per_atom": 0, "magnetic_order": "antiferromagnetic"}, "notes_on_the_results": {"notes": ["Spin–orbit coupling, which is left out, takes much of r²SCAN+rVV10's gap, so the real masses may be far from these, and even several times lighter.", "The magnetic cell is twice as large as the crystal's primitive cell. That folds the bands, so the next band can be the same one, brought from another wavevector."]}, "run_times": {"this_property": ["r²SCAN+rVV10 single point with band energies, 6 runs (8 atoms, 128 k-points, spin-polarised): from 41 s (bands at 63 k-points) to 91 s (bands at 256 k-points) on 16 vCPUs, summing to 6.7 min.", "BoltzTraP2, band interpolation and Boltzmann transport (8 atoms, 18 bands, 666 irreducible k-points): 54 s on 4 vCPUs (AMD EPYC).", "Together these used 1.8 vCPU-hours."]}}